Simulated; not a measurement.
{"formula": "K5UBr8", "space_group": "I-4", "property": "magnetic ground state among collinear orders", "method": {"name": "r²SCAN+U (U = 1 eV on uranium)", "program": "dft", "known_error": "On oxides and halides of Ce and uranium we have tested it on only two measured magnets, which are too few to give its error."}, "notes": ["The moments are spins alone, and a site's is that within a sphere whose radius is about 0.4 of its atom's shortest bond.", "The values with spin–orbit coupling rest on a further run, with no atom moved and the spins started along c. All the others leave it out. A small change in an actinide's spin doesn't show that the coupling matters little.", "The moments on uranium are the spins alone, without the orbital moment, which opposes the spin and is usually as large or larger. The real moments on uranium, and their order, may be quite different, or they may vanish.", "In our tests on UO₂, CeO₂ and CeF₃, the gap in r²SCAN+U was about 1 to 3 eV too narrow (against the measured gaps in Chen and Kaltsoyannis, J. Phys. Chem. C 126, 11426, 2022; Lukens et al., Chemical Science, 2023; and Itoh et al., Journal of Luminescence, 2009)."], "caution": "Some of these results are doubtful; see the notes after them.", "values": {"magnetic_order": "ferromagnetic", "kind_of_order_is_decided_in_this_method": false, "net_moment_μB_per_formula_unit": 3.0, "magnetisation_T": 0.077, "site_moments_μB": {"U": 2.82}, "with_spin_orbit": {"sizes_of_spin_moments_μB": {"U": 2.72}, "net_spin_moment_μB_per_formula_unit": 2.9}, "without_it_on_the_same_k_points": {"sizes_of_spin_moments_μB": {"U": 2.82}, "net_spin_moment_μB_per_formula_unit": 3.0}, "list_of_orders": [{"order": "parallel spins", "energy_meV_per_magnetic_atom": 0}, {"order": "spins opposed in half of the U–U pairs at 8.38 Å and half at 8.41 Å", "energy_meV_per_magnetic_atom": 0.0}, {"order": "spins opposed in all of the U–U pairs at 8.38 Å and none at 8.41 Å", "energy_meV_per_magnetic_atom": 0.0}, {"order": "spins opposed in none of the U–U pairs at 8.38 Å and all at 8.41 Å", "energy_meV_per_magnetic_atom": 0.1}]}, "structure": {"cell": {"a": 9.678, "c": 9.723}, "sites": [["K", "2a", 0, 0, 0], ["K", "8g", 0.1193, 0.2541, 0.6392], ["U", "2c", 0, 0.5, 0.25], ["Br", "8g", 0.065, 0.3293, 0.9733], ["Br", "8g", 0.069, 0.2021, 0.3145]], "relaxed_in": "r²SCAN+U (U = 1 eV on uranium)", "starting_structure": "a calculated one from the Alexandria database"}, "ground_state": {"method": "r²SCAN+U", "program": "dft", "energy_above_hull_meV_per_atom": 29}, "notes_on_the_results": {"notes": ["By their coarse meshes of k-points, the list's energies can be several meV off.", "The magnetic order is undecided, since the lowest states are too close to rank with confidence. One of them has opposed spins and no net moment, and the values are for another. The spins lie 8.4 Å or more apart and hardly couple, so they would be paramagnetic at all but the lowest temperatures.", "This is the lowest state found from six collinear starts. The list's distances and energies, per U, are from rougher runs with fewer k-points, on the structure relaxed from parallel spins. With the full k-points, and relaxed only where that promised a gain, the best other state lies within 0.1 meV per U of it. The list leaves out further states, from +0.1 up.", "An order of the f orbitals strains the crystal by up to 0.2% and shifts atoms by up to 0.03 Å, which is averaged out in the structure that is given. Before that averaging, U has 8 Br at 3.02 to 3.25 Å.", "The electrons with a U may settle in several states, and this is the lowest that a search found in this cell. The orbitals with a U have less symmetry than the starting structure, and the atoms were free to follow. A run that starts from free atoms' orbitals, with high parallel spins, ends instead in a metal. That lies 46 meV per atom above the lowest state that a search of the orbitals finds, with both on a starting guess that a learned potential had relaxed and DFT hadn't."]}}